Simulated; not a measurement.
{"formula": "AgPdInF6", "space_group": "P4_2nm", "property": "phonon spectrum", "method": {"name": "harmonic phonons by finite displacements in r²SCAN", "program": "Our DFT code for the forces and phonopy 4.13 for the interpolation, with our own scripts for the force constants and sums", "known_error": "In our tests of r²SCAN, 11 of 136 crystals with a measured structure had an imaginary mode, and in 7 crystals whose lowest mode was at 20i to 73i cm⁻¹, VASP's lay within 9 cm⁻¹ of it."}, "notes": ["The force constants are from frozen waves at 8 distinct wavevectors, on a superlattice that is at least 10 Å across.", "Its magnetic state has less symmetry than its space group, as has any distortion that comes with it, which can split modes, and where it makes two kinds of one named point, the softer is listed.", "The LO–TO splitting is from Born charges and ε∞ found by perturbation theory in our DFT code with PBEsol+U, on the crystal as relaxed in PBEsol+U, with a U of 3.5 eV on Pd, so the longitudinal modes and the highest frequency are less sure than the rest.", "The zone's boundary is listed only where a wave doubles the cell.", "The dispersion's lines are in the reciprocal axes of the conventional cell, and run from Γ up to the wave that doubles the primitive cell. A point with * is interpolated, which is least sure for the lowest branches, and can make a real mode imaginary. At ζ = 0 the longitudinal modes have their shift for that direction. The moments make some equivalent directions unlike. Each line is only one of those, and its indices don't say which.", "A negative frequency is an imaginary one.", "The remaining notes are on the crystal's structure and ground state.", "r²SCAN can choose the wrong magnetic order, or give one to a crystal that really has none."], "caution": "Some of these results are doubtful; see the notes after them.", "structure": {"cell": {"a": 5.144, "c": 10.277}, "sites": [["Ag", "2a", 0, 0, 0], ["Pd", "2a", 0, 0, 0.331], ["In", "2a", 0, 0, 0.6668], ["F", "4c", 0.1777, 0.1777, 0.5052], ["F", "4c", 0.2021, 0.2021, 0.8112], ["F", "4c", 0.2142, 0.2142, 0.1801]], "relaxed_in": "r²SCAN", "starting_structure": "a calculated one from the Alexandria database"}, "values": {"has_imaginary_modes": true, "most_imaginary_frequency_cm-1": -23, "most_imaginary_at": "Γ", "highest_frequency_cm-1": 511, "optical_frequencies_at_gamma_cm-1": [-23, 38, 38, 53, 53, 62, 77, 96, 96, 107, 123, 123, 126, 128, 134, 135, 139, 152, 155, 155, 167, 167, 186, 186, 189, 195, 197, 237, 237, 263, 263, 267, 276, 279, 296, 296, 312, 338, 357, 357, 366, 369, 381, 414, 414, 434, 434, 443, 463, 501, 511], "frequencies_at_zone_boundary_cm-1": {"M": [10, 10, 39, 39, 56, 56, 77, 77, 87, 87, 95, 95, 105, 105, 112, 112, 124, 124, 130, 130, 150, 150, 153, 153, 165, 165, 207, 207, 219, 219, 240, 240, 265, 265, 270, 270, 281, 281, 299, 299, 333, 333, 360, 360, 414, 414, 427, 427, 433, 433, 462, 462, 487, 487], "Z": [15, 15, 30, 30, 35, 35, 59, 59, 78, 78, 93, 93, 103, 103, 119, 119, 122, 122, 139, 139, 149, 149, 168, 168, 183, 183, 187, 187, 196, 196, 241, 241, 259, 259, 276, 276, 296, 296, 308, 308, 357, 357, 367, 367, 384, 384, 414, 414, 434, 434, 465, 465, 509, 509], "A": [28, 28, 41, 41, 60, 60, 80, 82, 86, 95, 96, 97, 97, 105, 112, 112, 114, 114, 128, 128, 143, 143, 146, 153, 171, 178, 208, 208, 220, 220, 244, 244, 265, 265, 265, 267, 278, 282, 300, 300, 323, 341, 360, 360, 414, 414, 422, 433, 433, 437, 454, 466, 487, 487], "R": [42, 42, 57, 57, 58, 58, 76, 76, 83, 83, 92, 92, 111, 111, 121, 121, 124, 124, 134, 134, 144, 144, 152, 152, 173, 173, 198, 198, 207, 207, 232, 232, 254, 254, 270, 270, 284, 284, 304, 304, 339, 339, 366, 366, 378, 378, 423, 423, 446, 446, 482, 482, 495, 495], "X": [43, 43, 53, 53, 65, 65, 68, 68, 88, 88, 90, 90, 105, 105, 113, 113, 129, 129, 131, 131, 152, 152, 159, 159, 173, 173, 195, 195, 206, 206, 230, 230, 257, 257, 273, 274, 277, 277, 306, 306, 337, 337, 367, 367, 379, 379, 423, 423, 446, 446, 480, 480, 497, 497]}, "dispersion_cm-1": {"(ζ, 0, 0)": {"ζ = 0": [-23, 0, 0, 0, 38, 38, 53, 53, 62, 77, 96, 102, 107, 123, 124, 126, 128, 134, 135, 139, 152, 155, 162, 167, 168, 186, 189, 194, 195, 197, 237, 238, 263, 264, 267, 276, 279, 296, 305, 312, 338, 357, 357, 366, 369, 381, 414, 422, 434, 443, 463, 486, 501, 511], "ζ = 1/4*": [19, 23, 43, 52, 54, 54, 62, 65, 65, 76, 89, 95, 104, 110, 120, 122, 129, 134, 135, 144, 152, 157, 158, 163, 164, 181, 184, 197, 201, 207, 233, 233, 259, 260, 271, 276, 280, 284, 305, 306, 336, 352, 359, 370, 371, 381, 419, 422, 444, 446, 466, 487, 498, 504], "ζ = 1/2": [43, 43, 53, 53, 65, 65, 68, 68, 88, 88, 90, 90, 105, 105, 113, 113, 129, 129, 131, 131, 152, 152, 159, 159, 173, 173, 195, 195, 206, 206, 230, 230, 257, 257, 273, 274, 277, 277, 306, 306, 337, 337, 367, 367, 379, 379, 423, 423, 446, 446, 480, 480, 497, 497]}, "(ζ, ζ, 0)": {"ζ = 0": [-23, 0, 0, 0, 38, 38, 53, 53, 62, 77, 96, 102, 107, 123, 124, 126, 128, 134, 135, 139, 152, 155, 162, 167, 168, 186, 189, 194, 195, 197, 237, 238, 263, 264, 267, 276, 279, 296, 305, 312, 338, 357, 357, 366, 369, 381, 414, 422, 434, 443, 463, 486, 501, 511], "ζ = 1/4*": [3, 27, 34, 56, 58, 61, 68, 74, 74, 82, 93, 98, 105, 107, 110, 119, 122, 131, 133, 140, 148, 150, 157, 163, 168, 178, 185, 203, 204, 214, 229, 238, 257, 265, 266, 272, 277, 295, 298, 306, 337, 343, 358, 366, 383, 391, 415, 433, 443, 446, 464, 478, 492, 501], "ζ = 1/2": [10, 10, 39, 39, 56, 56, 77, 77, 87, 87, 95, 95, 105, 105, 112, 112, 124, 124, 130, 130, 150, 150, 153, 153, 165, 165, 207, 207, 219, 219, 240, 240, 265, 265, 270, 270, 281, 281, 299, 299, 333, 333, 360, 360, 414, 414, 427, 427, 433, 433, 462, 462, 487, 487]}, "(0, 0, ζ)": {"ζ = 0": [-23, 0, 0, 0, 38, 38, 53, 53, 62, 77, 96, 96, 107, 123, 123, 128, 128, 134, 135, 139, 152, 155, 155, 167, 167, 186, 186, 189, 195, 197, 237, 237, 263, 263, 276, 277, 296, 296, 303, 312, 357, 357, 366, 369, 380, 381, 414, 414, 434, 434, 463, 463, 507, 511], "ζ = 1/4*": [-8, 10, 10, 33, 34, 41, 54, 56, 56, 84, 94, 94, 111, 114, 120, 122, 122, 126, 137, 137, 152, 152, 168, 168, 170, 187, 187, 188, 196, 197, 239, 239, 261, 261, 276, 277, 296, 296, 304, 310, 357, 357, 366, 369, 382, 383, 414, 414, 434, 434, 464, 464, 507, 510], "ζ = 1/2": [15, 15, 30, 30, 35, 35, 59, 59, 78, 78, 93, 93, 103, 103, 119, 119, 122, 122, 139, 139, 149, 149, 168, 168, 183, 183, 187, 187, 196, 196, 241, 241, 259, 259, 276, 276, 296, 296, 308, 308, 357, 357, 367, 367, 384, 384, 414, 414, 434, 434, 465, 465, 509, 509]}}, "density_of_states": {"bin_width_cm-1": 40, "percent_of_modes": [4, 12, 13, 14, 7, 8, 9, 6, 5, 6, 5, 6, 4], "percent_imaginary": 0.1}, "mean_frequency_cm-1": null, "zero_point_energy_meV_per_atom": null, "vibrational_entropy_J_per_K_mol_atoms": null, "isochoric_heat_capacity_J_per_K_mol_atoms": null}, "ground_state": {"method": "r²SCAN", "program": "our DFT code", "energy_above_hull_meV_per_atom": 41, "magnetic_order": "antiferromagnetic"}, "notes_on_the_results": {"notes": ["There are imaginary modes at 1 of the 8 wavevectors that were calculated. The lowest calculated mode is 23i cm⁻¹ at Γ. It has 100% of its kinetic energy on F, and moves the atoms mostly perpendicular to c. F moves furthest. So the crystal would probably distort at 0 K, unless zero-point motion prevents it. Heat can make such a structure stable, which harmonic phonons can't show.", "The optical frequencies at Γ are without the shift of the longitudinal modes, which takes none above the highest.", "The sums over the modes don't count as values, since they need every mode to be real. With every imaginary mode, which is 0.1% of all, taken as a real one of the same size, the sums over the zone give a mean frequency of 223 cm⁻¹, a zero-point energy of 41.5 meV per atom, and at 298 K an entropy of 30.7 and a heat capacity of 22.1 J/(K·mol of atoms). The lowest gap in the spectrum runs from 220 to 229 cm⁻¹.", "The forces are those of its calculated antiferromagnetic order at 0 K.", "The remaining notes are on the crystal's structure and ground state.", "Without a U, the gap in r²SCAN of a compound with moments on an open d shell can be several times too narrow."]}, "run_times": {"this_property": ["Our DFT code, r²SCAN single point, 245 runs (spin-polarised): from 18 s (36 atoms, 48 k-points) to 4.1 min (72 atoms, 24 k-points) on 16 vCPUs, summing to 5.6 h.", "Our DFT code, PBEsol+U single point, 2 runs (36 atoms, spin-polarised): 23 s (72 k-points) and 26 s (24 k-points) on 16 vCPUs.", "Our DFT code, PBEsol+U relaxation (36 atoms, 24 k-points, spin-polarised, 5 steps): 14 s on 16 vCPUs (AMD EPYC).", "Our DFT code, PBEsol+U single point with band energies, 4 runs (36 atoms, 72 k-points, spin-polarised): from 50 s (bands at 69 k-points) to 1.7 min (bands at 30 k-points) on 16 vCPUs, summing to 4.5 min.", "Our DFT code, PBEsol+U DFPT permittivity and Born charges with their ground state (36 atoms, 54 k-points, further k-points of its own for the field's response, spin-polarised): 4.3 min on 16 vCPUs (Intel Xeon).", "phonopy, phonon spectrum and thermal properties from given force constants (18 atoms): 4 s on 4 vCPUs (AMD EPYC).", "phonopy, phonon density of states from given force constants (18 atoms): 2 s on 4 vCPUs (AMD EPYC).", "phonopy, phonon dispersion from given force constants (18 atoms): 1 s on 4 vCPUs (AMD EPYC).", "Together these used 93 vCPU-hours."]}}